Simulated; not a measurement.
{"formula": "YNi4CuSn2", "space_group": "R-3m", "property": "relaxed structure and formation energy", "method": {"name": "r²SCAN", "program": "dft", "known_error": "On alloys and other crystals with few anions or none in our tests, it missed measured formation enthalpies by 0.05 eV per atom and volumes by 1.5% on average. Its competing phases and elements may have used any of our builds. Put on one zero, their energies agreed within 0.13 meV per atom in nine of ten, but about one magnetic run in fifty ended in another state."}, "notes": ["A learned potential took the relaxation's first steps, and DFT finished it. No distortion of lower symmetry was looked for, except any that an order of spins or orbitals brings, so the crystal may be unstable against one.", "The values with spin–orbit coupling rest on a further run, with no atom moved. All the others leave it out.", "The hull is built from a list of measured and predicted phases of these elements, in the same method. Most of those were relaxed by a learned potential and then loosely by DFT, which in a few left the potential's cell as it was.", "In our tests the cohesive energies of 22 transition metals missed by 0.4 eV per atom on average, and a compound carries its elements' errors in proportion.", "The states at the Fermi level are averaged over about 0.1 eV.", "A label such as Ni1 counts that element's sites, in the structure's order.", "The formation energy is relative to hcp Y (ferromagnetic in r²SCAN, unlike the real metal; the moments lower that metal by about 40 meV per Y atom), ferromagnetic fcc Ni, fcc Cu and grey Sn.", "Our list of phases has no other structure of this formula, so none was compared.", "r²SCAN puts grey tin, the reference for Sn, about 0.1 eV per atom too far below white tin, the metal (against the real difference in Mehl et al., arXiv:2010.07168). So a metal's formation energy can be about 0.1 eV too high for each Sn atom, as our fit to measured intermetallics also finds, with a wide scatter. That changes its energy above the hull only where elemental Sn is a competing phase."], "structure": {"cell": {"a": 4.195, "c": 24.573}, "sites": [["Y", "3a", 0, 0, 0], ["Ni", "6c", 0, 0, 0.1331], ["Ni", "6c", 0, 0, 0.4035], ["Cu", "3b", 0, 0, 0.5], ["Sn", "6c", 0, 0, 0.2402]], "relaxed_in": "r²SCAN", "before_relaxation": {"source": "a calculated one from the Alexandria database", "space_group": "R-3m", "cell": {"a": 4.247, "c": 24.594}, "sites": [["Y", "3a", 0, 0, 0], ["Ni", "6c", 0, 0, 0.1323], ["Ni", "6c", 0, 0, 0.4016], ["Cu", "3b", 0, 0, 0.5], ["Sn", "6c", 0, 0, 0.2408]]}}, "values": {"formation_energy_eV_per_atom": -0.25, "energy_above_hull_meV_per_atom": 91, "cohesive_energy_eV_per_atom": 4.39, "band_gap_eV": 0.0, "states_at_fermi_level_per_eV_per_atom": 0.51, "unenhanced_sommerfeld_coefficient_mJ_per_K2_per_mol_of_atoms": 1.21, "density_g_per_cm3": 8.31, "volume_Å3_per_atom": 15.61, "magnetic_order": "none", "formation_energy_with_spin_orbit_eV_per_atom": -0.25, "band_gap_with_spin_orbit_eV": 0.0, "states_at_fermi_level_with_spin_orbit_per_eV_per_atom": 0.51, "dimensions_of_bonding": 3, "is_polar": false, "nearest_neighbours_Å": {"Ni–Cu": 2.37, "Ni–Sn": 2.49, "Y–Ni": 2.97}, "neighbours": {"Y": "8 Ni (6 at 2.97 and 2 at 3.27 Å) and 6 Sn at 3.33 Å", "Ni1": "3 Cu at 2.56 Å, 4 Sn (3 at 2.61 and 1 at 2.63 Å), 6 Ni (3 at 2.87 and 3 at 2.93 Å) and 1 Y at 3.27 Å", "Ni2": "1 Cu at 2.37 Å, 3 Sn at 2.49 Å, 3 Ni at 2.87 Å and 3 Y at 2.97 Å", "Cu": "8 Ni (2 at 2.37 and 6 at 2.56 Å) [cube]", "Sn": "7 Ni (3 at 2.49, 3 at 2.61 and 1 at 2.63 Å), 3 Cu at 3.02 Å and 3 Y at 3.33 Å"}, "lowest_mixture_of_other_formulas": [{"formula": "YNi5Sn", "space_group": "P6_3/mmc", "share_of_atoms": 0.328, "formation_energy_eV_per_atom": -0.329, "structure_is_by_analogy": true}, {"formula": "Ni3Sn2", "space_group": "Pnma", "share_of_atoms": 0.312, "formation_energy_eV_per_atom": -0.215, "structure_is_from": "the Materials Project"}, {"formula": "YNiSn", "space_group": "Pnma", "share_of_atoms": 0.234, "formation_energy_eV_per_atom": -0.708, "structure_is_from": "the Materials Project"}, {"formula": "Cu", "share_of_atoms": 0.125}], "energy_above_that_mixture_meV_per_atom": 91}, "notes_on_the_results": {"notes": ["No lower state came from starting with parallel or opposed spins."]}, "run_times": {"relaxation_and_ground_state": ["The learned potential PET-OMat, first guess at the structure, which DFT may not use (8 atoms): 10 s on 4 vCPUs (Intel Xeon).", "r²SCAN single point, 9 runs (8 atoms): from 7 s (81 k-points, spin-polarised) to 21 s (338 k-points, spin-polarised, light settings) on 4 vCPUs (AMD EPYC), summing to 2.0 min.", "r²SCAN single point, 2 runs (16 atoms, 169 k-points, spin-polarised, light settings): 9 to 12 s each on 16 vCPUs (AMD EPYC).", "r²SCAN relaxation, 2 runs (8 atoms): 9 s (392 k-points, 7 steps) and 11 s (722 k-points, 4 steps) on 16 vCPUs (AMD EPYC).", "r²SCAN single point with band energies (8 atoms, 432 k-points, bands at 213 k-points): 9 s on 16 vCPUs (AMD EPYC).", "r²SCAN single point with density of states (8 atoms, 196 k-points, 1,568-point k-mesh for the density of states): 22 s on 4 vCPUs (AMD EPYC).", "r²SCAN+SOC single point with density of states (8 atoms, 196 k-points, 1,568-point k-mesh for the density of states): 27 s on 16 vCPUs (AMD EPYC).", "Together these used 31 vCPU-minutes."]}}